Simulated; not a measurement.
{"reaction": "YCl3(NHMe2) → YCl3 + HNMe2", "what": "Loss of NHMe2 from trichloro(dimethylamine)yttrium as a neutral molecule, in the gas", "ligands": {"NHMe2": "dimethylamine"}, "about": "Each species is calculated as one uncharged molecule in vacuum, in its lowest form found, whatever its form in a real solid, liquid or vapour. Molecules are chosen to fill series, and some have never been made.", "series": ["Loss of NHMe2 from MCl3(NHMe2) as a neutral molecule, in the gas", "Loss of L from YCl3L as a neutral molecule, in the gas"], "method": {"program": "The DFT code, in Gaussian basis sets, with all electrons and scalar relativity (X2C).", "structures": "Shapes, conformers and spins were searched with the learned potential OrbMol-v2. The lowest few of each spin were then relaxed in PBE0-D3(BJ), which also gave the harmonic vibrations. That used x2c-TZVPPall on C and H, and the energies' basis on other atoms.", "energies": "Single points on those structures, each with a search for lower electronic states, in x2c-TZVPPall (quadruple zeta from K on) with added diffuse functions, and with no counterpoise correction. Open shells are unrestricted, and so is a singlet where that lowers it. Each species has the spin that is lowest in ωB97M-V, which is the main method. ωB97M(2) is a double hybrid.", "CCSD(T)": "On restricted Hartree–Fock orbitals, in x2c-TZVPPall, plus MP2's change on going to x2c-QZVPPall with added diffuse functions. Hf to Hg instead have cc-pwCVTZ-PP and cc-pwCVQZ-PP, with core potentials. The valence is correlated, with any shells just under it, and the rest is frozen. It isn't extrapolated to a complete basis.", "thermal_terms": "An ideal gas at 1 bar, of rigid rotors with PBE0-D3(BJ)'s unscaled harmonic vibrations. The entropy of modes under about 100 cm⁻¹ is damped by Grimme's formula. Only one conformer counts, so entropies and free energies of floppy molecules are rough. All the methods share these terms, and the spin–orbit shift.", "charges_and_bond_orders": "Intrinsic charges and spin populations come from the DFT code's own form of intrinsic atomic orbitals, and bond orders are Wiberg–Mayer indices in similar orbitals.", "spin_orbit_coupling": "Its shift is that of self-consistent two-component PBE0, in a triple-zeta basis with spin–orbit core potentials on heavy atoms. A light degenerate radical has its first-order lowering instead, and a free F, Cl or Br atom has its hydride's shift plus that lowering (an atom's from the DFT code's built-in PBE atom)."}, "check_against_measurements": "This reaction counts as unchecked, as the check had too few cases like it. On 25 measured binding enthalpies of neutral ligands (mostly CO on transition metals, and amines and ethers on group 13), ωB97M-V is off by a mean of 13 kJ/mol (12%), and misses the marks that were set beforehand.", "check_of_the_search": "Of 139 random reactions that were searched again, with 2.5 times the effort and other random starts, 0 of 263 species and 2 of 32 saddles came out over 4 kJ/mol lower. The largest fall in a barrier was 41 kJ/mol (13%). The reaction enthalpies moved by a mean of 0.1 kJ/mol (0.04%). That leaves out 1 whose repeat hadn't ended.", "products_less_reactants": {"enthalpy_at_298_K_kJ_per_mol": {"ωB97M-V": 162.2, "PBE0-D3(BJ)": 160.2, "r²SCAN-D4": 159.3, "ωB97M(2)": 165.4, "CCSD(T)": 168.2}, "agreement": "The 5 values agree on its sign. They span 9 kJ/mol, or 5% of ωB97M-V's.", "its_parts_kJ_per_mol": {"ωB97M-V electronic energy": 170.7, "spin–orbit shift": 0.0, "PBE0-D3(BJ) zero-point energy": -7.9, "heating to 298 K": -0.7}, "PBE0-D3(BJ)_entropy_at_298_K_J_per_mol_K": 156, "ωB97M-V_Gibbs_energy_at_1_bar_kJ_per_mol": {"298 K": 116, "500 K": 82, "700 K": 49}, "D3(BJ)_dispersion's_part_of_PBE0's_value_kJ_per_mol": 17.8}, "the_broken_bond_in_PBE0-D3(BJ)": {"ligand": "NHMe2", "distances_Å": {"Y–N": 2.402}, "bond_order": 0.41, "relaxed_force_constant_N_per_m": 103, "ligand's_intrinsic_charge_e": 0.22, "ligand's_Bader_charge_e": 0.09, "electronic_energy_to_part_the_unrelaxed_fragments_kJ_per_mol": 175, "their_relaxation_afterwards_kJ_per_mol": {"the rest": -3, "the ligand": -3}}, "ceilings_on_the_rate": {"method": "A rough ceiling, as no path was searched: the equilibrium constant, times the rate at which the two products would rejoin if every collision of hard spheres 5 Å across did so, and at most kT/h. A barrier to rejoining, a change of spin or the need to line up makes the real rate lower, perhaps by powers of ten. It's the forward rate alone, in the high-pressure limit, so a small molecule at a reactor's pressure can be far slower, and a surface far faster. The rates aren't checked against measurements, and an error of 10 kJ/mol changes one 8-fold at 300 °C. The methods share their entropies, whose error can be tenfold too, and isn't in the spread.", "200 °C": {"log10_of_the_rate_per_s": {"ωB97M-V": 0.2, "PBE0-D3(BJ)": 0.5, "r²SCAN-D4": 0.6, "ωB97M(2)": -0.1, "CCSD(T)": -0.4}, "spread_across_methods_in_powers_of_ten": 1.0, "in_ωB97M-V": {"set_by": "the products' parting", "ΔH_kJ_per_mol": 160, "log10_of_the_prefactor_of_exp(−ΔH/RT)_per_s": 17.9}}, "300 °C": {"log10_of_the_rate_per_s": {"ωB97M-V": 3.4, "PBE0-D3(BJ)": 3.6, "r²SCAN-D4": 3.6, "ωB97M(2)": 3.1, "CCSD(T)": 2.8}, "spread_across_methods_in_powers_of_ten": 0.8, "in_ωB97M-V": {"set_by": "the products' parting", "ΔH_kJ_per_mol": 158, "log10_of_the_prefactor_of_exp(−ΔH/RT)_per_s": 17.8}}, "400 °C": {"log10_of_the_rate_per_s": {"ωB97M-V": 5.6, "PBE0-D3(BJ)": 5.7, "r²SCAN-D4": 5.8, "ωB97M(2)": 5.3, "CCSD(T)": 5.1}, "spread_across_methods_in_powers_of_ten": 0.7, "in_ωB97M-V": {"set_by": "the products' parting", "ΔH_kJ_per_mol": 157, "log10_of_the_prefactor_of_exp(−ΔH/RT)_per_s": 17.7}}}, "species": [{"species": "YCl3(NHMe2)", "name": "trichloro(dimethylamine)yttrium", "formula": "C2H7Cl3NY", "spin": "singlet", "starts_relaxed": {"by the learned potential": 32, "by DFT, until clearly higher": 1}, "in_PBE0-D3(BJ)": {"bonds_to_the_centre": [{"ligand": "Cl", "count": 3, "distances_Å": {"Y–Cl": 2.467}, "bond_order": 0.86, "relaxed_force_constant_N_per_m": 167, "ligand's_intrinsic_charge_e": -0.48}, {"ligand": "NHMe2", "count": 1, "distances_Å": {"Y–N": 2.402}, "bond_order": 0.41, "relaxed_force_constant_N_per_m": 103, "ligand's_intrinsic_charge_e": 0.22}], "angles_degrees": {"Cl–Y–Cl": [118, 120], "Cl–Y–N": [95, 96]}, "centre's_charge_e": {"intrinsic": 1.2, "Bader": 2.13}, "dipole_moment_D": 5.37, "highest_filled_level_eV": -8.54, "orbital_gap_eV": 7.61, "zero_point_energy_kJ_per_mol": 258.6, "entropy_at_298_K_J_per_mol_K": 456, "strongest_harmonic_infrared_bands_[cm⁻¹,km/mol]": [[350, 55], [361, 117], [373, 69], [924, 60], [3041, 57]], "atoms_Å": "Y 0.000 0.000 0.000; Cl 1.614 -1.637 0.895; Cl -2.347 -0.665 -0.342; Cl 0.521 2.406 0.099; C 0.405 -1.661 -2.743; N 0.659 -0.285 -2.292; C 2.062 0.109 -2.486; H 0.700 -1.797 -3.787; H 0.983 -2.348 -2.124; H -0.653 -1.893 -2.630; H 0.074 0.341 -2.838; H 2.194 1.149 -2.189; H 2.695 -0.519 -1.859; H 2.368 -0.014 -3.529"}}, {"species": "YCl3", "name": "yttrium trichloride", "formula": "Cl3Y", "spin": "singlet", "starts_relaxed": {"by the learned potential": 16, "by DFT, until clearly higher": 3}, "in_PBE0-D3(BJ)": {"bonds_to_the_centre": [{"ligand": "Cl", "count": 3, "distances_Å": {"Y–Cl": 2.431}, "bond_order": 0.94, "relaxed_force_constant_N_per_m": 194, "ligand's_intrinsic_charge_e": -0.43}], "angles_degrees": {"Cl–Y–Cl": [120]}, "centre's_charge_e": {"intrinsic": 1.31, "Bader": 2.16}, "dipole_moment_D": 0.02, "highest_filled_level_eV": -9.13, "orbital_gap_eV": 6.29, "zero_point_energy_kJ_per_mol": 7.8, "entropy_at_298_K_J_per_mol_K": 340, "strongest_harmonic_infrared_bands_[cm⁻¹,km/mol]": [[384, 279]], "atoms_Å": "Y 0.000 0.000 0.000; Cl -0.500 -0.157 -2.374; Cl 1.723 1.524 0.785; Cl -1.231 -1.362 1.593"}}, {"species": "HNMe2", "name": "dimethylamine", "formula": "C2H7N", "smiles": "CNC", "spin": "singlet"}], "run_times": ["search over shapes, conformers and spins, with the learned potential OrbMol-v2, 3 runs (4 to 14 atoms): 13 to 78 s each on 4 vCPUs (AMD EPYC).", "PBE0-D3(BJ) relaxations and vibrations, in the DFT code (14 atoms): 227 s on 8 vCPUs (AMD EPYC).", "single points in four functionals, with PBE0's charges and bond orders, in the DFT code (14 atoms): 164 s on 8 vCPUs (AMD EPYC).", "PBE0-D3(BJ) relaxations and vibrations, in the DFT code, 2 runs (4 to 10 atoms): 17 to 115 s each on 4 vCPUs (AMD EPYC).", "single points in four functionals, with PBE0's charges and bond orders, in the DFT code, 2 runs (4 to 10 atoms): 26 to 28 s each on 4 vCPUs (AMD EPYC).", "PBE0 single points without and with spin–orbit coupling, in the DFT code, 3 runs (4 to 14 atoms): 4 to 30 s each on 4 vCPUs (AMD EPYC).", "CCSD(T) in a triple-zeta basis, and MP2 in a quadruple-zeta one, in the DFT code (14 atoms): 220 s on 16 vCPUs (AMD EPYC).", "CCSD(T) in a triple-zeta basis, and MP2 in a quadruple-zeta one, in the DFT code, 2 runs (4 to 10 atoms): 11 to 13 s each on 8 vCPUs (AMD EPYC).", "PBE0-D3(BJ) single points of the two unrelaxed fragments, in the DFT code (4 atoms): 10 s on 4 vCPUs (AMD EPYC)."]}